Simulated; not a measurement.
{"step": "Ru(EtCp)2* + H* → Ru(EtCp)* + EtCpH*", "abbreviations": {"EtCpH": "1-ethylcyclopentadiene, C7H10", "EtCp": "ethylcyclopentadienyl, C7H9"}, "face": "Ru(10-15)", "about": "Part of a network of reactions for the thermal atomic layer deposition of Ru on itself. The slab was cut from the crystal at rev-vdW-DF2's lattice (a = 2.711, c = 4.276 Å), and is 7.2 Å thick, with its lowest 50% of atoms held. It has narrow (0001) terraces, between steps of both close-packed sorts. In rev-vdW-DF2's tests of this slab with Cl, CO and an adatom, a finer k-mesh than the energies' moved an energy of adsorption by up to 0.01 eV (0.6%), a wider cell (where the site was the same) by 0.01 eV (0.6%), and more held layers by 0.13 eV (7.0%), where the percentages are of those energies' mean size.", "method": "Plane-wave PAW DFT in our DFT code. rev-vdW-DF2 made the structures and vibrations, from starts that learned potentials proposed, and r²SCAN+rVV10, optB88-vdW and RPBE are single points on those structures. optB88-vdW is close kin to rev-vdW-DF2, so their agreement shows little, and RPBE has no dispersion, so it binds large fragments too weakly. A star marks what is adsorbed. Each fragment is alone in its cell on a clean face, where a film that grows is crowded and rough. Energies are electronic, with no zero-point energy unless they say so. The slab is Ru100, with its lowest 50 atoms held, in a cell of 1.69 nm² by 25 Å, with a dipole correction. Its k-mesh is 2×2 shifted for structures and 2×2 shifted for energies, which are extrapolated from a Gaussian smearing of 0.2 eV. Each energy had a search for lower electronic states. rev-vdW-DF2's also tested for a magnet, and the other methods have spin only where it found one. Wavenumbers are with the slab held still, so by the reduced mass the stretch of a bond to one of its atoms is too low, by up to about half where that atom is much the lighter. Reactants and products are each at their lowest found, and apart, from runs that aren't among those timed here. For a metal complex that any cycle doses, a whole silane, H2, O2, O3 and N2O, that is only among the forms in which it lands from the gas. Atoms count as bonded within 1.22 times the sum of their covalent radii plus 0.1 Å, and hollows of different stacking aren't told apart.", "search": "The learned potential PET-MAD began 64 scans, and refined the lowest. Another learned potential climbed from 32 copies of the lowest tops. DFT tried 1 of the lowest paths, and a lower one may exist. Moves between sites and conformers are taken to be faster than the step. One calculator jumped between all these structures, which is the likely cause of any warning on its trajectory's energy.", "known_errors": ["Against 15 barriers of small molecules on Ru, Rh, Ir and NiAl, derived from measurements (three are those of functionals that match molecular beams, one of them RPBE), the mean absolute error was 0.41 eV (46% of the mean size) in rev-vdW-DF2, 0.50 (55%) in r²SCAN+rVV10, 0.35 (39%) in optB88-vdW and 0.16 (18%) in RPBE. On average rev-vdW-DF2 put the 7 from the gas 0.56 eV (77%) too low, the 5 splittings on the surface 0.29 eV (31%) too low and the 3 recombinations 0.28 eV (22%) too high. In rev-vdW-DF2, 29 differences between them of over 0.2 eV (0.87 on average) were 58% off, and 86% had the right sign. So rev-vdW-DF2 missed our pass mark (0.2 eV and 25%, with differences under 50% off and 85% right in sign). RPBE met it. Trends between faces are barely tested. No measured case had a halogen, a precursor or a large ligand, or was on Mo or a silicide.", "In all 26 whole reactions that were checked against tabulated enthalpies (of metal halides, carbonyls and RuO₄), all four methods put the way from the gaseous precursor to the film too far uphill, by a mean 1.6 to 1.9 eV a molecule (47% to 57% of the mean size). Their spread doesn't show this error, and how it's shared among the steps is unknown.", "A random 162 steps were searched again on PET-MAD alone, about three times as hard and from another seed. In rev-vdW-DF2 its top was over 0.1 eV lower (about 14% of a typical barrier) in 24, and that much higher in 11. Only 10 of the lower ones were converged saddles that lead to the products, and those were at most 0.5 eV lower.", "As a test of the program alone, VASP made r²SCAN+rVV10 single points on the same structures for 1099 steps of smaller fragments without spin. Its barriers differed from our DFT code's by a mean 0.004 eV (0.6% of their mean size), and by at most 0.03."], "outcome": "The top is a saddle that was converged on DFT's forces, with a negative curvature along its mode. DFT relaxations from its two sides gave the structures before and after it. Those could stop at 0.05 eV/Å, so either may be a shelf and no true minimum. It's the highest point of a path of several stages, not all of which DFT followed.", "top_above_the_reactants_eV": {"rev-vdW-DF2": 1.12, "r²SCAN+rVV10": 1.33, "optB88-vdW": 1.05, "RPBE": 0.99, "range": "0.34 eV, 30% of their mean size (0.28 eV without RPBE)"}, "reaction_energy_eV": {"rev-vdW-DF2": -2.0, "r²SCAN+rVV10": -2.05, "optB88-vdW": -2.13, "RPBE": -2.37, "range": "0.37 eV, 17% of their mean size (0.13 eV without RPBE)", "signs": "agree"}, "rates": {"about": "By transition-state theory, at kT/h over the highest in free energy of the top and the two sides, with no tunnelling, diffusion or count of equivalent paths. Where two fragments meet, a constant is per site, and is to be multiplied by both coverages. The adsorbate's atoms vibrate harmonically on a rigid slab, with imaginary modes and those under 50 cm⁻¹ raised to that, which understates the entropy of what is loosely bound.", "°C": [200, 300, 400], "forward": {"rev-vdW-DF2_zero_point_change_to_the_top_eV": 0.07, "rev-vdW-DF2_prefactor_over_the_top_at_300_°C_per_s": "9.6e+11", "log10_rate_constant_per_s": {"rev-vdW-DF2": [-0.7, 1.5, 3.1], "r²SCAN+rVV10": [-3.0, -0.3, 1.5], "optB88-vdW": [0.1, 2.1, 3.6], "RPBE": [0.7, 2.7, 4.1], "range": [3.7, 3.0, 2.6], "range_without_RPBE": [3.1, 2.4, 2.1]}}, "backward": {"rev-vdW-DF2_zero_point_change_to_the_top_eV": -0.17, "rev-vdW-DF2_prefactor_over_the_top_at_300_°C_per_s": "1.5e+13", "log10_rate_constant_per_s": {"rev-vdW-DF2": [-18.4, -12.8, -8.9], "r²SCAN+rVV10": [-21.2, -15.1, -10.9], "optB88-vdW": [-19.0, -13.3, -9.3], "RPBE": [-20.9, -14.9, -10.6], "range": [2.8, 2.3, 2.0], "range_without_RPBE": [2.8, 2.3, 2.0]}}}, "in_rev-vdW-DF2": {"apart": {"Ru(EtCp)2*": "Ru to 5 Ru; C to 1 Ru (×3); C to 2 Ru (×2); H to 1 Ru", "H*": "H to 2 Ru", "Ru(EtCp)*": "Ru to 5 Ru; C to 1 Ru (×4)", "EtCpH*": "H to 1 Ru; C to 1 Ru (×4)"}, "along_the_path": {"before": {"eV_against_the_top_on_the_structures_mesh": -0.33, "parting_Ru1–C28_Å": 2.17, "forming_C32–H34_Å": 2.13, "bonded": "Ru to 5 Ru; C to 1 Ru (×4); C to 2 Ru; H to 3 Ru"}, "top": {"eV_against_the_top_on_the_structures_mesh": 0.0, "parting_Ru1–C28_Å": 2.19, "forming_C32–H34_Å": 1.4, "bonded": "Ru to 5 Ru; C to 1 Ru (×4); C to 2 Ru; H to 1 Ru"}, "after": {"eV_against_the_top_on_the_structures_mesh": -0.05, "parting_Ru1–C28_Å": 2.16, "forming_C32–H34_Å": 1.16, "bonded": "Ru to 5 Ru; C to 1 Ru (×3); C to 2 Ru (×2); H to 1 Ru"}}, "at_the_top": {"bonds_to_the_slab_Å": {"Ru1–Ru(s)": [2.66, 2.73, 2.75, 2.76, 2.77], "C12–Ru(s)": [2.5], "C25–Ru(s)": [2.12], "C26–Ru(s)": [2.25, 2.35], "C30–Ru(s)": [2.21], "C32–Ru(s)": [2.3], "H34–Ru(s)": [1.78]}, "own_bonds_Å": {"C2–C6": 1.52, "Ru1–C9": 2.45, "C6–C9": 1.5, "Ru1–C10": 2.35, "C9–C10": 1.43, "Ru1–C12": 2.26, "C10–C12": 1.44, "Ru1–C14": 2.23, "C12–C14": 1.44, "Ru1–C16": 2.36, "C9–C16": 1.42, "C14–C16": 1.43, "C18–C22": 1.54, "C22–C25": 1.52, "C25–C26": 1.49, "Ru1–C28": 2.19, "C26–C28": 1.53, "C28–C30": 1.52, "C25–C32": 1.51, "C30–C32": 1.48, "C32–H34": 1.4}, "bader_charge_e": -0.56, "bader_charges_e": {"Ru1": 0.32, "C2": 0.02, "C6": 0.06, "C9": -0.05, "C10": -0.1, "C12": -0.17, "C14": -0.1, "C16": -0.09, "C18": 0.03, "C22": 0.06, "C25": -0.11, "C26": -0.23, "C28": -0.12, "C30": -0.16, "C32": -0.1}, "work_function_eV": {"clean": 4.87, "with_it": 3.77}, "d_band_centre_of_the_bonded_atoms_when_clean_eV": -1.48, "largest_move_of_a_slab_atom_Å": 0.16, "wavenumbers_cm-1": "639i 50 59 74 89 93 98 119 130 146 164 169 187 210 217 224 237 255 274 293 313 331 338 387 405 438 523 539 549 555 606 624 707 715 721 763 768 773 796 797 843 850 870 889 893 916 929 950 953 975 995 1009 1017 1021 1024 1036 1044 1066 1077 1093 1155 1163 1169 1193 1200 1214 1223 1265 1271 1286 1291 1319 1332 1340 1351 1366 1370 1395 1409 1438 1445 1447 1470 1485 2710 2713 2852 2855 2865 2913 2929 2938 2940 2948 2966 2992 3001 3010 3030 3090 3125 3141", "structure_Å": "Ru1 0.00 0.00 1.00; C2 -2.91 -2.19 2.90; H3 -3.67 -2.98 2.93; H4 -3.13 -1.52 2.03; H5 -3.03 -1.56 3.79; C6 -1.51 -2.77 2.80; H7 -1.44 -3.50 1.95; H8 -1.29 -3.39 3.69; C9 -0.41 -1.77 2.65; C10 0.84 -1.96 1.98; H11 1.14 -2.87 1.45; C12 1.70 -0.83 2.24; H13 2.80 -0.81 2.13; C14 0.93 0.10 3.02; H15 1.29 1.04 3.43; C16 -0.35 -0.50 3.27; H17 -1.15 -0.06 3.86; C18 -1.67 4.72 4.13; H19 -2.70 4.32 4.13; H20 -0.99 3.91 4.44; H21 -1.63 5.51 4.90; C22 -1.27 5.27 2.75; H23 -0.26 5.70 2.82; H24 -1.95 6.10 2.48; C25 -1.31 4.22 1.66; C26 -0.32 3.12 1.63; H27 0.47 3.16 2.40; C28 -1.10 1.80 1.58; H29 -1.20 1.53 2.64; C30 -2.52 2.16 1.18; H31 -3.27 1.55 1.70; C32 -2.67 3.62 1.35; H33 -3.50 3.96 1.98; H34 -3.07 4.37 0.24; Ru(s) 0.60 0.39 -1.57; Ru(s) -2.00 0.51 -0.84; Ru(s) -0.74 -1.86 -0.89; Ru(s) 1.22 2.27 0.06; Ru(s) 2.60 -0.07 0.04; Ru(s) -0.03 4.69 0.04; Ru(s) -3.29 2.91 -0.75"}}, "notes": ["Whatever has over nine atoms other than H is in a wider cell than the rest. Each energy is taken against its own cell's clean slab."], "doubts": ["Some of these results are doubtful; see the notes after them."], "notes_on_the_results": {"doubts": ["Ru(EtCp)2* has a ring that lies on the slab, and holds its Ru by only one carbon, so it's well on the way to splitting.", "Ru(EtCp)* has a ring that lies on the slab, and holds its Ru by only one carbon, so it's well on the way to splitting."]}, "run_times": ["a search for a fragment's poses with the learned potential PET-MAD (133 atoms): 1,521 s on 16 vCPUs (AMD EPYC).", "a search for a step's saddles with the learned potential PET-MAD (134 atoms): 8,305 s on 16 vCPUs (Intel Xeon).", "rev-vdW-DF2 search for a saddle and its ends in our DFT code, with the learned potential PET-MAD choosing the steps, 2 runs (134 atoms): 866 to 1,398 s each on 16 vCPUs (AMD EPYC).", "rev-vdW-DF2 relaxation of a slab in our DFT code (100 atoms): 60 s on 16 vCPUs (AMD EPYC).", "rev-vdW-DF2 single point on a slab in our DFT code, with a search for lower electronic states, 3 runs (100 to 134 atoms): 44 to 1,311 s each on 16 vCPUs (AMD EPYC, Intel Xeon).", "r²SCAN+rVV10 single point on a slab in our DFT code, with a search for lower electronic states, 2 runs (100 to 134 atoms): 226 to 311 s each on 16 vCPUs (AMD EPYC).", "optB88-vdW single point on a slab in our DFT code, with a search for lower electronic states, 2 runs (100 to 134 atoms): 54 to 176 s each on 16 vCPUs (AMD EPYC, Intel Xeon).", "RPBE single point on a slab in our DFT code, with a search for lower electronic states, 2 runs (100 to 134 atoms): 59 to 92 s each on 16 vCPUs (AMD EPYC, Intel Xeon).", "searches for saddles and their ends with a learned potential, and not DFT (134 atoms): 34 s on one shared H100.", "rev-vdW-DF2 force constants of an adsorbate by finite differences in our DFT code, 6 runs (134 atoms): 1,065 to 3,561 s each on 16 vCPUs (AMD EPYC, Intel Xeon)."]}